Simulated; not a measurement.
{"formula": "VIr3", "space_group": "Pm-3m", "property": "plasma frequency and Fermi velocity", "method": {"name": "r²SCAN", "program": "The DFT code and BoltzTraP2 26.3.1", "known_error": "In our tests on 28 metals, its plasma frequencies missed the measured ones by 13% in the median and were mostly too high, most of all in the magnets Fe and FeSn, at 1.7 and 2.6 times the measured."}, "notes": ["BoltzTraP2 interpolated the bands from 140 irreducible k-points. The sums over the Fermi surface are at 300 K, without spin–orbit coupling. The plasma frequency is Drude's, unscreened. All electrons are taken to have one mean free path λ, which isn't calculated. Correlations that make electrons heavier are left out.", "The remaining notes are on the crystal's structure and ground state.", "A real form can lie above another if it is made at high pressure or temperature. DFT can also misrank two forms, as r²SCAN puts rutile above anatase, and hcp Co above bcc."], "caution": "The crystal's structure or ground state is in some doubt; see the notes after the results.", "values": {"plasma_frequency_eV": 5.55, "rms_fermi_velocity_1e5_m_per_s": 6.14, "resistivity_times_mean_free_path_1e-16_ohm_m2": 10.7}, "structure": {"cell": {"a": 3.809}, "sites": [["V", "1a", 0, 0, 0], ["Ir", "3c", 0, 0.5, 0.5]], "relaxed_in": "r²SCAN", "starting_structure": "a measured one from the Crystallography Open Database"}, "ground_state": {"method": "r²SCAN", "program": "dft", "energy_above_hull_meV_per_atom": 19, "magnetic_order": "none"}, "notes_on_the_results": {"notes": ["The remaining notes are on the crystal's structure and ground state.", "The crystal lies 19 meV per atom above another structure of this formula, one from the Materials Project in space group P6_3/mmc."]}, "run_times": {"this_property": ["r²SCAN single point with band energies, 3 runs (4 atoms, 864 k-points): from 3 s (bands at 60 k-points) to 9 s (bands at 320 k-points) on 4 vCPUs (AMD EPYC), summing to 17 s.", "BoltzTraP2, band interpolation and Boltzmann transport, 2 runs (4 atoms, 10 bands): 14 s (60 irreducible k-points) and 14 s (140 irreducible k-points) on 4 vCPUs (AMD EPYC).", "Together these used 3.0 vCPU-minutes."]}}